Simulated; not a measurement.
{"material": "amorphous LaNbO₄ on 4H-SiC", "family": "amorphous insulators on GaN and silicon carbide", "design": {"channel": "4H-SiC", "host": "La", "guest": "Nb", "share": 0.5, "nitrogen": 0}, "what": "one periodic stack of amorphous LaNbO₄ and 4H-SiC(0001), with two interfaces", "formula": "La15Nb15C120H24O72Si120", "method": "Quenched from the melt with the learned potential PET-MAD, and partly relaxed in r²SCAN with the channel's inner planes held. The barriers use this stack's line-up, HSE06 edges for the channel, and dielectric-dependent PBE0 edges for the vibrating glass. The channel is two mirrored halves, whose backs are capped with hydrogen and face each other across a gap.", "check_against_measurements": {"summary": "Barriers for holes were compared with 18 photoemission values from three groups, mostly of simple oxides on GaN. A change of insulator within one group's values was 0.63 eV off, against 1.03 eV for predicting no change, but among the metal oxides alone it was hardly better than predicting no change. Barriers for electrons failed the same check (1.6 eV off, no better than no change), and oxynitrides, the interface's own dipole and the other properties are unchecked.", "properties": {"barrier for holes": {"bar": "missed, with an error in a change of 0.63 eV, where 0.5 was allowed and predicting no change gives 1.03", "least_change_taken_as_resolved": "0.65 eV"}}, "failed": {"barrier for electrons": "an error in a change of 1.63 eV, against a bar of 0.50 and 1.60 for predicting no change"}}, "known_limit": "Against 12 measured cases on GaN and SiC, ten of this method's conduction edges were within about 0.8 eV, as often high as low. MgO's was about 3 eV too low, and that of an oxide of Al and Ti 1.5 eV too high. So a change in the barrier for electrons between insulators was no better than predicting none.", "caveats": ["By our own rule, a cell is partly crystallised if its cations' strongest Bragg peak is over half a perfect crystal's. Glassy ones have 0.15 to 0.4 of it, and some lie between.", "The hybrid's gaps of these glasses can miss those of real films by about 2 eV either way. Silica's is 9.9 eV against a measured 8.9 (Afanas'ev and Stesmans, 2000), and MgO's barriers on GaN are 2.3 eV for holes and 0.1 for electrons, against a measured 1.2 and 2.8 (Supardan and colleagues, 2019)."], "quench_ps": 13.8, "partly_crystallised": false, "strongest_bragg_peak_of_the_cations": 0.259, "barriers_ev": {"electrons": 0.324, "holes": 1.899}, "r2scan_gap_at_one_k_point_ev": 2.031, "largest_force_left_ev_angstrom": 0.374, "structure_from_learned_potential": {"lattice_angstrom": [[9.228, 5.328, 0.0], [-9.228, 5.328, 0.0], [0.0, 0.0, 45.581]], "sites_fractional": [["Si", 0.9956, 0.4962, 0.6015], ["Si", 0.1705, 0.8381, 0.6014], ["Si", 0.004, 0.0004, 0.6022], ["Si", 0.1641, 0.3312, 0.6038], ["Si", 0.3348, 0.6665, 0.601], ["Si", 0.3348, 0.166, 0.6001], ["Si", 0.4918, 0.4948, 0.5992], ["Si", 0.6699, 0.835, 0.6005], ["Si", 0.5007, 0.9952, 0.6025], ["Si", 0.6654, 0.3423, 0.6002], ["Si", 0.8371, 0.6691, 0.6003], ["Si", 0.8333, 0.1677, 0.603], ["C", 0.1665, 0.6672, 0.5888], ["C", 0.337, 0.9998, 0.5874], ["C", 0.1676, 0.1673, 0.588], ["C", 0.3283, 0.498, 0.5875], ["C", 0.5018, 0.8324, 0.5871], ["C", 0.4976, 0.3331, 0.5861], ["C", 0.6657, 0.6644, 0.588], ["C", 0.8364, 0.0021, 0.5882], ["C", 0.6655, 0.1693, 0.5895], ["C", 0.8339, 0.5027, 0.5866], ["C", 0.0024, 0.8345, 0.5876], ["C", 0.9992, 0.3315, 0.5882], ["Si", 0.1666, 0.6668, 0.5465], ["Si", 0.3341, 0.9998, 0.546], ["Si", 0.1663, 0.167, 0.5464], ["Si", 0.3317, 0.4992, 0.546], ["Si", 0.5002, 0.8334, 0.5459], ["Si", 0.4994, 0.333, 0.5452], ["Si", 0.6664, 0.6663, 0.5459], ["Si", 0.8343, 0.001, 0.5464], ["Si", 0.6664, 0.167, 0.5467], ["Si", 0.8336, 0.5005, 0.5455], ["Si", 0.0005, 0.8336, 0.546], ["Si", 0.9999, 0.3326, 0.5466], ["C", 0.1667, 0.5, 0.5323], ["C", 0.3333, 0.8333, 0.5323], ["C", 0.1667, 1.0, 0.5323], ["C", 0.3333, 0.3333, 0.5323], ["C", 0.5, 0.6667, 0.5323], ["C", 0.5, 0.1667, 0.5323], ["C", 0.6667, 0.5, 0.5323], ["C", 0.8333, 0.8333, 0.5323], ["C", 0.6667, 1.0, 0.5323], ["C", 0.8333, 0.3333, 0.5323], ["C", 0.0, 0.6667, 0.5323], ["C", 0.0, 0.1667, 0.5323], ["Si", 0.1667, 0.5, 0.4907], ["Si", 0.3333, 0.8333, 0.4907], ["Si", 0.1667, 1.0, 0.4907], ["Si", 0.3333, 0.3333, 0.4907], ["Si", 0.5, 0.6667, 0.4907], ["Si", 0.5, 0.1667, 0.4907], ["Si", 0.6667, 0.5, 0.4907], ["Si", 0.8333, 0.8333, 0.4907], ["Si", 0.6667, 1.0, 0.4907], ["Si", 0.8333, 0.3333, 0.4907], ["Si", 0.0, 0.6667, 0.4907], ["Si", 0.0, 0.1667, 0.4907], ["C", 0.1667, 0.6667, 0.4769], ["C", 0.3333, 0.0, 0.4769], ["C", 0.1667, 0.1667, 0.4769], ["C", 0.3333, 0.5, 0.4769], ["C", 0.5, 0.8333, 0.4769], ["C", 0.5, 0.3333, 0.4769], ["C", 0.6667, 0.6667, 0.4769], ["C", 0.8333, 0.0, 0.4769], ["C", 0.6667, 0.1667, 0.4769], ["C", 0.8333, 0.5, 0.4769], ["C", 0.0, 0.8333, 0.4769], ["C", 0.0, 0.3333, 0.4769], ["Si", 0.1667, 0.6667, 0.4355], ["Si", 0.3333, 0.0, 0.4355], ["Si", 0.1667, 0.1667, 0.4355], ["Si", 0.3333, 0.5, 0.4355], ["Si", 0.5, 0.8333, 0.4355], ["Si", 0.5, 0.3333, 0.4355], ["Si", 0.6667, 0.6667, 0.4355], ["Si", 0.8333, 0.0, 0.4355], ["Si", 0.6667, 0.1667, 0.4355], ["Si", 0.8333, 0.5, 0.4355], ["Si", 0.0, 0.8333, 0.4355], ["Si", 0.0, 0.3333, 0.4355], ["C", 1.0, 0.5, 0.4218], ["C", 0.1667, 0.8333, 0.4218], ["C", 0.0, 0.0, 0.4218], ["C", 0.1667, 0.3333, 0.4218], ["C", 0.3333, 0.6667, 0.4218], ["C", 0.3333, 0.1667, 0.4218], ["C", 0.5, 0.5, 0.4218], ["C", 0.6667, 0.8333, 0.4218], ["C", 0.5, 1.0, 0.4218], ["C", 0.6667, 0.3333, 0.4218], ["C", 0.8333, 0.6667, 0.4218], ["C", 0.8333, 0.1667, 0.4218], ["Si", 1.0, 0.5, 0.3803], ["Si", 0.1667, 0.8333, 0.3803], ["Si", 0.0, 0.0, 0.3803], ["Si", 0.1667, 0.3333, 0.3803], ["Si", 0.3333, 0.6667, 0.3803], ["Si", 0.3333, 0.1667, 0.3803], ["Si", 0.5, 0.5, 0.3803], ["Si", 0.6667, 0.8333, 0.3803], ["Si", 0.5, 1.0, 0.3803], ["Si", 0.6667, 0.3333, 0.3803], ["Si", 0.8333, 0.6667, 0.3803], ["Si", 0.8333, 0.1667, 0.3803], ["C", 0.1667, 0.6667, 0.3664], ["C", 0.3333, 0.0, 0.3664], ["C", 0.1667, 0.1667, 0.3664], ["C", 0.3333, 0.5, 0.3664], ["C", 0.5, 0.8333, 0.3664], ["C", 0.5, 0.3333, 0.3664], ["C", 0.6667, 0.6667, 0.3664], ["C", 0.8333, 0.0, 0.3664], ["C", 0.6667, 0.1667, 0.3664], ["C", 0.8333, 0.5, 0.3664], ["C", 0.0, 0.8333, 0.3664], ["C", 0.0, 0.3333, 0.3664], ["H", 0.1667, 0.6667, 0.3429], ["H", 0.3333, 0.0, 0.3429], ["H", 0.1667, 0.1667, 0.3429], ["H", 0.3333, 0.5, 0.3429], ["H", 0.5, 0.8333, 0.3429], ["H", 0.5, 0.3333, 0.3429], ["H", 0.6667, 0.6667, 0.3429], ["H", 0.8333, 0.0, 0.3429], ["H", 0.6667, 0.1667, 0.3429], ["H", 0.8333, 0.5, 0.3429], ["H", 0.0, 0.8333, 0.3429], ["H", 0.0, 0.3333, 0.3429], ["Si", 0.999, 0.5013, 0.9998], ["Si", 0.1665, 0.8385, 0.9987], ["Si", 0.9963, 0.9999, 0.0011], ["Si", 0.1625, 0.334, 0.0004], ["Si", 0.3331, 0.6701, 0.9972], ["Si", 0.3312, 0.1704, 0.0007], ["Si", 0.4993, 0.5033, 0.0004], ["Si", 0.6647, 0.8364, 0.9993], ["Si", 0.4953, 0.0081, 0.9993], ["Si", 0.6669, 0.3384, 0.0008], ["Si", 0.8328, 0.6689, 0.0015], ["Si", 0.8315, 0.1697, 0.0013], ["C", 0.166, 0.67, 0.012], ["C", 0.3296, 0.0029, 0.0139], ["C", 0.1639, 0.1683, 0.0136], ["C", 0.3308, 0.5024, 0.013], ["C", 0.4974, 0.8383, 0.0123], ["C", 0.4991, 0.3356, 0.0139], ["C", 0.6663, 0.67, 0.0137], ["C", 0.8315, 0.0024, 0.014], ["C", 0.6645, 0.1699, 0.0137], ["C", 0.834, 0.5028, 0.0142], ["C", 0.9999, 0.835, 0.014], ["C", 0.9985, 0.3361, 0.0143], ["Si", 0.1669, 0.6675, 0.0544], ["Si", 0.3325, 1.0, 0.0552], ["Si", 0.1662, 0.167, 0.0554], ["Si", 0.3328, 0.5009, 0.0548], ["Si", 0.4992, 0.834, 0.0544], ["Si", 0.4998, 0.3336, 0.0554], ["Si", 0.6665, 0.6674, 0.0552], ["Si", 0.8328, 0.0002, 0.0554], ["Si", 0.666, 0.1669, 0.0553], ["Si", 0.8337, 0.5004, 0.0555], ["Si", 0.0004, 0.8335, 0.0554], ["Si", 0.0, 0.3341, 0.0555], ["C", 0.1667, 0.5, 0.0689], ["C", 0.3333, 0.8333, 0.0689], ["C", 0.1667, 1.0, 0.0689], ["C", 0.3333, 0.3333, 0.0689], ["C", 0.5, 0.6667, 0.0689], ["C", 0.5, 0.1667, 0.0689], ["C", 0.6667, 0.5, 0.0689], ["C", 0.8333, 0.8333, 0.0689], ["C", 0.6667, 1.0, 0.0689], ["C", 0.8333, 0.3333, 0.0689], ["C", 0.0, 0.6667, 0.0689], ["C", 0.0, 0.1667, 0.0689], ["Si", 0.1667, 0.5, 0.1105], ["Si", 0.3333, 0.8333, 0.1105], ["Si", 0.1667, 1.0, 0.1105], ["Si", 0.3333, 0.3333, 0.1105], ["Si", 0.5, 0.6667, 0.1105], ["Si", 0.5, 0.1667, 0.1105], ["Si", 0.6667, 0.5, 0.1105], ["Si", 0.8333, 0.8333, 0.1105], ["Si", 0.6667, 1.0, 0.1105], ["Si", 0.8333, 0.3333, 0.1105], ["Si", 0.0, 0.6667, 0.1105], ["Si", 0.0, 0.1667, 0.1105], ["C", 0.1667, 0.6667, 0.1243], ["C", 0.3333, 0.0, 0.1243], ["C", 0.1667, 0.1667, 0.1243], ["C", 0.3333, 0.5, 0.1243], ["C", 0.5, 0.8333, 0.1243], ["C", 0.5, 0.3333, 0.1243], ["C", 0.6667, 0.6667, 0.1243], ["C", 0.8333, 0.0, 0.1243], ["C", 0.6667, 0.1667, 0.1243], ["C", 0.8333, 0.5, 0.1243], ["C", 0.0, 0.8333, 0.1243], ["C", 0.0, 0.3333, 0.1243], ["Si", 0.1667, 0.6667, 0.1657], ["Si", 0.3333, 0.0, 0.1657], ["Si", 0.1667, 0.1667, 0.1657], ["Si", 0.3333, 0.5, 0.1657], ["Si", 0.5, 0.8333, 0.1657], ["Si", 0.5, 0.3333, 0.1657], ["Si", 0.6667, 0.6667, 0.1657], ["Si", 0.8333, 0.0, 0.1657], ["Si", 0.6667, 0.1667, 0.1657], ["Si", 0.8333, 0.5, 0.1657], ["Si", 0.0, 0.8333, 0.1657], ["Si", 0.0, 0.3333, 0.1657], ["C", 1.0, 0.5, 0.1794], ["C", 0.1667, 0.8333, 0.1794], ["C", 0.0, 0.0, 0.1794], ["C", 0.1667, 0.3333, 0.1794], ["C", 0.3333, 0.6667, 0.1794], ["C", 0.3333, 0.1667, 0.1794], ["C", 0.5, 0.5, 0.1794], ["C", 0.6667, 0.8333, 0.1794], ["C", 0.5, 1.0, 0.1794], ["C", 0.6667, 0.3333, 0.1794], ["C", 0.8333, 0.6667, 0.1794], ["C", 0.8333, 0.1667, 0.1794], ["Si", 1.0, 0.5, 0.221], ["Si", 0.1667, 0.8333, 0.221], ["Si", 0.0, 0.0, 0.221], ["Si", 0.1667, 0.3333, 0.221], ["Si", 0.3333, 0.6667, 0.221], ["Si", 0.3333, 0.1667, 0.221], ["Si", 0.5, 0.5, 0.221], ["Si", 0.6667, 0.8333, 0.221], ["Si", 0.5, 1.0, 0.221], ["Si", 0.6667, 0.3333, 0.221], ["Si", 0.8333, 0.6667, 0.221], ["Si", 0.8333, 0.1667, 0.221], ["C", 0.1667, 0.6667, 0.2348], ["C", 0.3333, 0.0, 0.2348], ["C", 0.1667, 0.1667, 0.2348], ["C", 0.3333, 0.5, 0.2348], ["C", 0.5, 0.8333, 0.2348], ["C", 0.5, 0.3333, 0.2348], ["C", 0.6667, 0.6667, 0.2348], ["C", 0.8333, 0.0, 0.2348], ["C", 0.6667, 0.1667, 0.2348], ["C", 0.8333, 0.5, 0.2348], ["C", 0.0, 0.8333, 0.2348], ["C", 0.0, 0.3333, 0.2348], ["H", 0.1667, 0.6667, 0.2583], ["H", 0.3333, 0.0, 0.2583], ["H", 0.1667, 0.1667, 0.2583], ["H", 0.3333, 0.5, 0.2583], ["H", 0.5, 0.8333, 0.2583], ["H", 0.5, 0.3333, 0.2583], ["H", 0.6667, 0.6667, 0.2583], ["H", 0.8333, 0.0, 0.2583], ["H", 0.6667, 0.1667, 0.2583], ["H", 0.8333, 0.5, 0.2583], ["H", 0.0, 0.8333, 0.2583], ["H", 0.0, 0.3333, 0.2583], ["O", 0.1807, 0.8573, 0.6376], ["O", 0.1694, 0.8533, 0.962], ["O", 0.9402, 0.9471, 0.7195], ["Nb", 0.5024, 0.6196, 0.7759], ["Nb", 0.9933, 0.3213, 0.9372], ["O", 0.0583, 0.0966, 0.8334], ["O", 0.6288, 0.9636, 0.6884], ["O", 0.8379, 0.8279, 0.9105], ["O", 0.3311, 0.6704, 0.9614], ["O", 0.42, 0.101, 0.6885], ["O", 0.0377, 0.4458, 0.8243], ["O", 0.1558, 0.4409, 0.9146], ["O", 0.4124, 0.2151, 0.9071], ["La", 0.0982, 0.6358, 0.7923], ["O", 0.9299, 0.6963, 0.7756], ["O", 0.1428, 0.3221, 0.9642], ["O", 0.0339, 0.0979, 0.7727], ["O", 0.5716, 0.6566, 0.6795], ["Nb", 0.6105, 0.9984, 0.848], ["Nb", 0.1185, 0.0916, 0.7373], ["O", 0.4323, 0.6615, 0.7451], ["Nb", 0.6554, 0.5537, 0.6577], ["O", 0.7625, 0.503, 0.8641], ["O", 0.8252, 0.1626, 0.639], ["O", 0.1518, 0.89, 0.8114], ["La", 0.9392, 0.0303, 0.8745], ["O", 0.6692, 0.9456, 0.8822], ["O", 0.2237, 0.29, 0.7317], ["La", 0.8639, 0.3575, 0.8582], ["O", 0.2848, 0.3942, 0.8535], ["O", 0.2344, 0.018, 0.7513], ["La", 0.8009, 0.6481, 0.7357], ["La", 0.6469, 0.9843, 0.9315], ["La", 0.9233, 0.8855, 0.8028], ["O", 0.5525, 0.4731, 0.7639], ["O", 0.3516, 0.5589, 0.8054], ["O", 0.1032, 0.4424, 0.6988], ["O", 0.0424, 0.4242, 0.7625], ["O", 0.6776, 0.3402, 0.8121], ["O", 0.3927, 0.9344, 0.9129], ["O", 0.6618, 0.5143, 0.9134], ["O", 0.8327, 0.6698, 0.6377], ["O", 0.6677, 0.8428, 0.964], ["O", 0.5052, 0.9748, 0.6387], ["La", 0.1175, 0.6481, 0.6701], ["O", 0.9769, 0.4882, 0.6365], ["O", 0.6248, 0.174, 0.8676], ["O", 0.8309, 0.7997, 0.8519], ["Nb", 0.5139, 0.8038, 0.6652], ["O", 0.965, 0.5813, 0.7143], ["La", 0.2122, 0.6883, 0.9207], ["Nb", 0.5999, 0.3186, 0.7755], ["O", 0.4783, 0.4776, 0.6358], ["O", 0.1441, 0.98, 0.9148], ["O", 0.8347, 0.1786, 0.9653], ["O", 0.672, 0.4677, 0.6902], ["O", 0.3281, 0.1728, 0.9645], ["O", 0.3865, 0.2165, 0.8001], ["O", 0.5237, 0.8022, 0.8343], ["O", 0.9909, 0.4883, 0.9631], ["O", 0.6608, 0.375, 0.6357], ["Nb", 0.9553, 0.4073, 0.7264], ["O", 0.8581, 0.3799, 0.9148], ["O", 0.5104, 0.621, 0.8883], ["O", 0.1659, 0.3309, 0.6395], ["O", 0.4882, 0.0341, 0.9636], ["O", 0.3409, 0.16, 0.6359], ["O", 0.4502, 0.0264, 0.8264], ["Nb", 0.3288, 0.0065, 0.7941], ["O", 0.1637, 0.1303, 0.6868], ["O", 0.4997, 0.5022, 0.9651], ["O", 0.7978, 0.1071, 0.8345], ["La", 0.8968, 0.043, 0.6739], ["O", 0.845, 0.6683, 0.9647], ["Nb", 0.3913, 0.5986, 0.8521], ["La", 0.3882, 0.9231, 0.7262], ["O", 0.8218, 0.2335, 0.7085], ["O", 0.3565, 0.7407, 0.6913], ["La", 0.4869, 0.27, 0.8487], ["La", 0.6608, 0.2069, 0.6696], ["Nb", 0.6962, 0.6315, 0.8714], ["O", 0.5695, 0.547, 0.8402], ["O", 0.674, 0.8366, 0.6366], ["La", 0.383, 0.4243, 0.9252], ["O", 0.682, 0.3608, 0.9647], ["O", 0.1744, 0.8688, 0.695], ["O", 0.9099, 0.164, 0.9121], ["O", 0.7599, 0.4017, 0.7506], ["La", 0.1392, 0.3051, 0.8063], ["Nb", 0.7971, 0.4958, 0.9351], ["Nb", 0.2411, 0.0251, 0.6681], ["O", 0.6937, 0.7658, 0.7769], ["La", 0.2849, 0.4017, 0.6836], ["O", 0.3185, 0.8406, 0.7745], ["Nb", 0.9751, 0.8433, 0.9363], ["Nb", 0.3413, 0.0582, 0.932], ["O", 0.517, 0.126, 0.7632], ["O", 0.0132, 0.9942, 0.638], ["O", 0.9736, 0.6698, 0.919], ["O", 0.3466, 0.6714, 0.6372], ["O", 0.2733, 0.6532, 0.8698], ["O", 0.9865, 0.9787, 0.9651]]}, "structure_after_r2scan": {"lattice_angstrom": [[9.228, 5.328, 0.0], [-9.228, 5.328, 0.0], [0.0, 0.0, 45.581]], "sites_fractional": [["Si", 0.9942, 0.4942, 0.6016], ["Si", 0.1684, 0.835, 0.6015], ["Si", 0.9993, 0.9989, 0.6011], ["Si", 0.165, 0.3312, 0.6034], ["Si", 0.3365, 0.668, 0.6011], ["Si", 0.3316, 0.1642, 0.6009], ["Si", 0.494, 0.4957, 0.6], ["Si", 0.6686, 0.8349, 0.6], ["Si", 0.4975, 0.9988, 0.6029], ["Si", 0.6649, 0.3382, 0.5996], ["Si", 0.8359, 0.6682, 0.6001], ["Si", 0.8334, 0.1638, 0.6029], ["C", 0.1662, 0.6652, 0.5889], ["C", 0.3336, 0.9994, 0.5874], ["C", 0.1663, 0.1666, 0.5879], ["C", 0.3307, 0.4991, 0.5879], ["C", 0.501, 0.8347, 0.5875], ["C", 0.4962, 0.3316, 0.5866], ["C", 0.6652, 0.6644, 0.5877], ["C", 0.8336, 1.0, 0.5871], ["C", 0.6663, 0.168, 0.5892], ["C", 0.833, 0.5013, 0.5866], ["C", 0.0012, 0.833, 0.5875], ["C", 0.999, 0.3303, 0.5883], ["Si", 0.1665, 0.6663, 0.5466], ["Si", 0.3335, 0.9997, 0.5461], ["Si", 0.1664, 0.1668, 0.5464], ["Si", 0.3323, 0.4994, 0.5462], ["Si", 0.5, 0.8339, 0.5462], ["Si", 0.4988, 0.3326, 0.5456], ["Si", 0.6662, 0.666, 0.5459], ["Si", 0.8336, 0.0006, 0.546], ["Si", 0.6665, 0.1666, 0.5468], ["Si", 0.8335, 0.5003, 0.5456], ["Si", 0.0004, 0.8331, 0.546], ["Si", 0.9998, 0.3322, 0.5467], ["C", 0.1667, 0.5, 0.5323], ["C", 0.3333, 0.8333, 0.5323], ["C", 0.1667, 1.0, 0.5323], ["C", 0.3333, 0.3333, 0.5323], ["C", 0.5, 0.6667, 0.5323], ["C", 0.5, 0.1667, 0.5323], ["C", 0.6667, 0.5, 0.5323], ["C", 0.8333, 0.8333, 0.5323], ["C", 0.6667, 1.0, 0.5323], ["C", 0.8333, 0.3333, 0.5323], ["C", 0.0, 0.6667, 0.5323], ["C", 0.0, 0.1667, 0.5323], ["Si", 0.1667, 0.5, 0.4907], ["Si", 0.3333, 0.8333, 0.4907], ["Si", 0.1667, 1.0, 0.4907], ["Si", 0.3333, 0.3333, 0.4907], ["Si", 0.5, 0.6667, 0.4907], ["Si", 0.5, 0.1667, 0.4907], ["Si", 0.6667, 0.5, 0.4907], ["Si", 0.8333, 0.8333, 0.4907], ["Si", 0.6667, 1.0, 0.4907], ["Si", 0.8333, 0.3333, 0.4907], ["Si", 0.0, 0.6667, 0.4907], ["Si", 0.0, 0.1667, 0.4907], ["C", 0.1667, 0.6667, 0.4769], ["C", 0.3333, 0.0, 0.4769], ["C", 0.1667, 0.1667, 0.4769], ["C", 0.3333, 0.5, 0.4769], ["C", 0.5, 0.8333, 0.4769], ["C", 0.5, 0.3333, 0.4769], ["C", 0.6667, 0.6667, 0.4769], ["C", 0.8333, 0.0, 0.4769], ["C", 0.6667, 0.1667, 0.4769], ["C", 0.8333, 0.5, 0.4769], ["C", 0.0, 0.8333, 0.4769], ["C", 0.0, 0.3333, 0.4769], ["Si", 0.1667, 0.6667, 0.4355], ["Si", 0.3333, 0.0, 0.4355], ["Si", 0.1667, 0.1667, 0.4355], ["Si", 0.3333, 0.5, 0.4355], ["Si", 0.5, 0.8333, 0.4355], ["Si", 0.5, 0.3333, 0.4355], ["Si", 0.6667, 0.6667, 0.4355], ["Si", 0.8333, 0.0, 0.4355], ["Si", 0.6667, 0.1667, 0.4355], ["Si", 0.8333, 0.5, 0.4355], ["Si", 0.0, 0.8333, 0.4355], ["Si", 0.0, 0.3333, 0.4355], ["C", 1.0, 0.5, 0.4218], ["C", 0.1667, 0.8333, 0.4218], ["C", 0.0, 0.0, 0.4218], ["C", 0.1667, 0.3333, 0.4218], ["C", 0.3333, 0.6667, 0.4218], ["C", 0.3333, 0.1667, 0.4218], ["C", 0.5, 0.5, 0.4218], ["C", 0.6667, 0.8333, 0.4218], ["C", 0.5, 1.0, 0.4218], ["C", 0.6667, 0.3333, 0.4218], ["C", 0.8333, 0.6667, 0.4218], ["C", 0.8333, 0.1667, 0.4218], ["Si", 1.0, 0.5, 0.3803], ["Si", 0.1667, 0.8333, 0.3803], ["Si", 0.0, 0.0, 0.3803], ["Si", 0.1667, 0.3333, 0.3803], ["Si", 0.3333, 0.6667, 0.3803], ["Si", 0.3333, 0.1667, 0.3803], ["Si", 0.5, 0.5, 0.3803], ["Si", 0.6667, 0.8333, 0.3803], ["Si", 0.5, 1.0, 0.3803], ["Si", 0.6667, 0.3333, 0.3803], ["Si", 0.8333, 0.6667, 0.3803], ["Si", 0.8333, 0.1667, 0.3803], ["C", 0.1667, 0.6667, 0.3664], ["C", 0.3333, 0.0, 0.3664], ["C", 0.1667, 0.1667, 0.3664], ["C", 0.3333, 0.5, 0.3664], ["C", 0.5, 0.8333, 0.3664], ["C", 0.5, 0.3333, 0.3664], ["C", 0.6667, 0.6667, 0.3664], ["C", 0.8333, 0.0, 0.3664], ["C", 0.6667, 0.1667, 0.3664], ["C", 0.8333, 0.5, 0.3664], ["C", 0.0, 0.8333, 0.3664], ["C", 0.0, 0.3333, 0.3664], ["H", 0.1667, 0.6667, 0.3429], ["H", 0.3333, 0.0, 0.3429], ["H", 0.1667, 0.1667, 0.3429], ["H", 0.3333, 0.5, 0.3429], ["H", 0.5, 0.8333, 0.3429], ["H", 0.5, 0.3333, 0.3429], ["H", 0.6667, 0.6667, 0.3429], ["H", 0.8333, 0.0, 0.3429], ["H", 0.6667, 0.1667, 0.3429], ["H", 0.8333, 0.5, 0.3429], ["H", 0.0, 0.8333, 0.3429], ["H", 0.0, 0.3333, 0.3429], ["Si", 0.0013, 0.4993, 0.9995], ["Si", 0.1696, 0.8373, 0.9991], ["Si", 0.9994, 0.9994, 0.0017], ["Si", 0.1639, 0.3315, 0.0001], ["Si", 0.3343, 0.6684, 0.9972], ["Si", 0.3338, 0.1695, 0.0004], ["Si", 0.5006, 0.5021, 0.9998], ["Si", 0.666, 0.8358, 0.9992], ["Si", 0.4983, 0.0059, 0.999], ["Si", 0.669, 0.3374, 0.0004], ["Si", 0.8348, 0.6673, 0.0016], ["Si", 0.8338, 0.1673, 0.0006], ["C", 0.1672, 0.6682, 0.0121], ["C", 0.3329, 0.0025, 0.0137], ["C", 0.1669, 0.1675, 0.0139], ["C", 0.3322, 0.5008, 0.0127], ["C", 0.4986, 0.8365, 0.0125], ["C", 0.5012, 0.335, 0.0136], ["C", 0.6678, 0.669, 0.0134], ["C", 0.8334, 0.0012, 0.014], ["C", 0.6673, 0.1689, 0.0131], ["C", 0.8359, 0.5012, 0.0141], ["C", 0.0019, 0.8336, 0.0143], ["C", 0.9998, 0.334, 0.014], ["Si", 0.1668, 0.667, 0.0544], ["Si", 0.3331, 1.0, 0.0551], ["Si", 0.1669, 0.167, 0.0554], ["Si", 0.3329, 0.5003, 0.0546], ["Si", 0.4992, 0.8337, 0.0544], ["Si", 0.5002, 0.3334, 0.0551], ["Si", 0.6667, 0.6672, 0.055], ["Si", 0.833, 0.0001, 0.0553], ["Si", 0.6665, 0.1667, 0.055], ["Si", 0.834, 0.5, 0.0554], ["Si", 0.0006, 0.8331, 0.0555], ["Si", 0.0001, 0.3336, 0.0553], ["C", 0.1667, 0.5, 0.0689], ["C", 0.3333, 0.8333, 0.0689], ["C", 0.1667, 1.0, 0.0689], ["C", 0.3333, 0.3333, 0.0689], ["C", 0.5, 0.6667, 0.0689], ["C", 0.5, 0.1667, 0.0689], ["C", 0.6667, 0.5, 0.0689], ["C", 0.8333, 0.8333, 0.0689], ["C", 0.6667, 1.0, 0.0689], ["C", 0.8333, 0.3333, 0.0689], ["C", 0.0, 0.6667, 0.0689], ["C", 0.0, 0.1667, 0.0689], ["Si", 0.1667, 0.5, 0.1105], ["Si", 0.3333, 0.8333, 0.1105], ["Si", 0.1667, 1.0, 0.1105], ["Si", 0.3333, 0.3333, 0.1105], ["Si", 0.5, 0.6667, 0.1105], ["Si", 0.5, 0.1667, 0.1105], ["Si", 0.6667, 0.5, 0.1105], ["Si", 0.8333, 0.8333, 0.1105], ["Si", 0.6667, 1.0, 0.1105], ["Si", 0.8333, 0.3333, 0.1105], ["Si", 0.0, 0.6667, 0.1105], ["Si", 0.0, 0.1667, 0.1105], ["C", 0.1667, 0.6667, 0.1243], ["C", 0.3333, 0.0, 0.1243], ["C", 0.1667, 0.1667, 0.1243], ["C", 0.3333, 0.5, 0.1243], ["C", 0.5, 0.8333, 0.1243], ["C", 0.5, 0.3333, 0.1243], ["C", 0.6667, 0.6667, 0.1243], ["C", 0.8333, 0.0, 0.1243], ["C", 0.6667, 0.1667, 0.1243], ["C", 0.8333, 0.5, 0.1243], ["C", 0.0, 0.8333, 0.1243], ["C", 0.0, 0.3333, 0.1243], ["Si", 0.1667, 0.6667, 0.1657], ["Si", 0.3333, 0.0, 0.1657], ["Si", 0.1667, 0.1667, 0.1657], ["Si", 0.3333, 0.5, 0.1657], ["Si", 0.5, 0.8333, 0.1657], ["Si", 0.5, 0.3333, 0.1657], ["Si", 0.6667, 0.6667, 0.1657], ["Si", 0.8333, 0.0, 0.1657], ["Si", 0.6667, 0.1667, 0.1657], ["Si", 0.8333, 0.5, 0.1657], ["Si", 0.0, 0.8333, 0.1657], ["Si", 0.0, 0.3333, 0.1657], ["C", 1.0, 0.5, 0.1794], ["C", 0.1667, 0.8333, 0.1794], ["C", 0.0, 0.0, 0.1794], ["C", 0.1667, 0.3333, 0.1794], ["C", 0.3333, 0.6667, 0.1794], ["C", 0.3333, 0.1667, 0.1794], ["C", 0.5, 0.5, 0.1794], ["C", 0.6667, 0.8333, 0.1794], ["C", 0.5, 1.0, 0.1794], ["C", 0.6667, 0.3333, 0.1794], ["C", 0.8333, 0.6667, 0.1794], ["C", 0.8333, 0.1667, 0.1794], ["Si", 1.0, 0.5, 0.221], ["Si", 0.1667, 0.8333, 0.221], ["Si", 0.0, 0.0, 0.221], ["Si", 0.1667, 0.3333, 0.221], ["Si", 0.3333, 0.6667, 0.221], ["Si", 0.3333, 0.1667, 0.221], ["Si", 0.5, 0.5, 0.221], ["Si", 0.6667, 0.8333, 0.221], ["Si", 0.5, 1.0, 0.221], ["Si", 0.6667, 0.3333, 0.221], ["Si", 0.8333, 0.6667, 0.221], ["Si", 0.8333, 0.1667, 0.221], ["C", 0.1667, 0.6667, 0.2348], ["C", 0.3333, 0.0, 0.2348], ["C", 0.1667, 0.1667, 0.2348], ["C", 0.3333, 0.5, 0.2348], ["C", 0.5, 0.8333, 0.2348], ["C", 0.5, 0.3333, 0.2348], ["C", 0.6667, 0.6667, 0.2348], ["C", 0.8333, 0.0, 0.2348], ["C", 0.6667, 0.1667, 0.2348], ["C", 0.8333, 0.5, 0.2348], ["C", 0.0, 0.8333, 0.2348], ["C", 0.0, 0.3333, 0.2348], ["H", 0.1667, 0.6667, 0.2583], ["H", 0.3333, 0.0, 0.2583], ["H", 0.1667, 0.1667, 0.2583], ["H", 0.3333, 0.5, 0.2583], ["H", 0.5, 0.8333, 0.2583], ["H", 0.5, 0.3333, 0.2583], ["H", 0.6667, 0.6667, 0.2583], ["H", 0.8333, 0.0, 0.2583], ["H", 0.6667, 0.1667, 0.2583], ["H", 0.8333, 0.5, 0.2583], ["H", 0.0, 0.8333, 0.2583], ["H", 0.0, 0.3333, 0.2583], ["O", 0.1776, 0.8435, 0.6378], ["O", 0.1766, 0.8529, 0.9624], ["O", 0.9395, 0.8886, 0.7195], ["Nb", 0.528, 0.5909, 0.7844], ["Nb", 0.9934, 0.3122, 0.936], ["O", 0.0737, 0.051, 0.8345], ["O", 0.616, 0.9386, 0.6874], ["O", 0.8486, 0.8454, 0.9155], ["O", 0.3301, 0.6676, 0.9615], ["O", 0.4433, 0.1023, 0.691], ["O", 0.0322, 0.3943, 0.8247], ["O", 0.1623, 0.4308, 0.9149], ["O", 0.426, 0.2011, 0.9074], ["La", 0.12, 0.5928, 0.7923], ["O", 0.9474, 0.6502, 0.7764], ["O", 0.1441, 0.315, 0.9639], ["O", 0.0332, 0.0424, 0.7731], ["O", 0.6095, 0.6585, 0.6813], ["Nb", 0.6147, 0.9432, 0.8459], ["Nb", 0.1154, 0.0375, 0.737], ["O", 0.4623, 0.6221, 0.7522], ["Nb", 0.6659, 0.5331, 0.6581], ["O", 0.7275, 0.4351, 0.8629], ["O", 0.8266, 0.1498, 0.6388], ["O", 0.1726, 0.8414, 0.8122], ["La", 0.9441, 0.0013, 0.8746], ["O", 0.656, 0.8892, 0.8817], ["O", 0.2049, 0.2348, 0.7305], ["La", 0.8596, 0.3107, 0.8588], ["O", 0.2583, 0.3488, 0.8559], ["O", 0.2416, 0.9774, 0.7523], ["La", 0.808, 0.613, 0.7376], ["La", 0.6526, 0.9762, 0.929], ["La", 0.9452, 0.8371, 0.8052], ["O", 0.5713, 0.4399, 0.7701], ["O", 0.3331, 0.5106, 0.8067], ["O", 0.1134, 0.4121, 0.6987], ["O", 0.0491, 0.3819, 0.762], ["O", 0.6912, 0.289, 0.8128], ["O", 0.3916, 0.9185, 0.9131], ["O", 0.6776, 0.5117, 0.9122], ["O", 0.8326, 0.6654, 0.6374], ["O", 0.6664, 0.8451, 0.964], ["O", 0.4913, 0.994, 0.6389], ["La", 0.1314, 0.622, 0.6708], ["O", 0.9739, 0.4837, 0.6367], ["O", 0.6283, 0.1196, 0.8685], ["O", 0.8324, 0.7523, 0.8545], ["Nb", 0.5173, 0.7646, 0.6671], ["O", 0.9703, 0.5444, 0.7138], ["La", 0.2119, 0.675, 0.9208], ["Nb", 0.6139, 0.2802, 0.7768], ["O", 0.4895, 0.4861, 0.637], ["O", 0.1519, 0.9792, 0.9148], ["O", 0.8387, 0.1725, 0.9641], ["O", 0.6794, 0.4465, 0.6912], ["O", 0.3332, 0.1712, 0.9639], ["O", 0.3991, 0.1704, 0.8008], ["O", 0.5365, 0.7529, 0.8295], ["O", 0.9956, 0.4842, 0.9626], ["O", 0.6598, 0.3646, 0.6356], ["Nb", 0.9624, 0.3708, 0.7261], ["O", 0.871, 0.3812, 0.9142], ["O", 0.5004, 0.5679, 0.8848], ["O", 0.1725, 0.3334, 0.6392], ["O", 0.4934, 0.0295, 0.963], ["O", 0.3352, 0.1584, 0.637], ["O", 0.464, 0.9777, 0.8253], ["Nb", 0.3424, 0.962, 0.7926], ["O", 0.1631, 0.078, 0.6863], ["O", 0.502, 0.5005, 0.9645], ["O", 0.8071, 0.0591, 0.8349], ["La", 0.8835, 0.0059, 0.6747], ["O", 0.8512, 0.6656, 0.965], ["Nb", 0.3705, 0.5467, 0.8506], ["La", 0.4142, 0.9012, 0.725], ["O", 0.8381, 0.1965, 0.7067], ["O", 0.3656, 0.692, 0.6944], ["La", 0.4873, 0.2104, 0.8493], ["La", 0.6753, 0.1977, 0.669], ["Nb", 0.6772, 0.5778, 0.8672], ["O", 0.5561, 0.5034, 0.8342], ["O", 0.6701, 0.8349, 0.6361], ["La", 0.3763, 0.3955, 0.9268], ["O", 0.6859, 0.359, 0.9642], ["O", 0.2143, 0.8478, 0.6943], ["O", 0.9126, 0.1629, 0.9078], ["O", 0.7679, 0.3575, 0.7503], ["La", 0.1279, 0.2537, 0.8057], ["Nb", 0.8081, 0.4961, 0.9353], ["Nb", 0.2746, 0.0083, 0.6679], ["O", 0.7221, 0.732, 0.7805], ["La", 0.2774, 0.3504, 0.6829], ["O", 0.3347, 0.8011, 0.7722], ["Nb", 0.9859, 0.8452, 0.9379], ["Nb", 0.3475, 0.0459, 0.933], ["O", 0.5289, 0.0867, 0.7635], ["O", 0.994, 0.9904, 0.6363], ["O", 0.9817, 0.6715, 0.919], ["O", 0.354, 0.6736, 0.6375], ["O", 0.2786, 0.6329, 0.8676], ["O", 0.9963, 0.9824, 0.966]]}, "definitions": "The barrier for holes is the channel's valence edge less the insulator's, and that for electrons is the insulator's conduction edge less the channel's. By our own rule, the glass's valence edge passes over one filled level for every 20 anions, which in oxides usually puts it 0.2 to 0.7 eV under the highest, and with nitrogen can put it further. Its conduction edge passes over up to as many empty levels that are spread over fewer than ten atoms.", "run_times": ["r²SCAN and HSE06 on the channel's crystal (8 atoms): 8 s on 16 vCPUs (Intel Xeon).", "melt, quench and vibrations of the glass with PET-MAD, 6 runs (96 atoms): 1,830 to 2,358 s each on 4 vCPUs (AMD EPYC).", "r²SCAN relaxation of the glass in the DFT code, 6 runs (96 atoms): 200 to 916 s each on 16 vCPUs (AMD EPYC).", "levels of the glass in the DFT code, once with HSE06 and twice with dielectric-dependent PBE0, 6 runs (96 atoms): 263 to 400 s each on 16 vCPUs (AMD EPYC, Intel Xeon).", "melt and quench of the insulator on the channel with PET-MAD, 10 runs (270 atoms): 565 to 1,582 s each on 16 vCPUs (AMD EPYC, Intel Xeon).", "r²SCAN relaxation of the stack in the DFT code, 10 runs (366 atoms): 284 to 599 s each on 16 vCPUs (AMD EPYC, Intel Xeon)."]}